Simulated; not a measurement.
{"material": "amorphous Al₅₅Hf₃₅Si₁₀ oxide", "nominal_atomic_percent": {"Al": 20.18, "Hf": 12.84, "O": 63.3, "Si": 3.67}, "how_its_cells_were_made": "The learned potential PET-MAD-S 1.6 cooled 6 melts of about 100 atoms (starting temperature 4100 to 4400 K) at 91 to 97 K/ps, with its pressure corrected to DFT's, to 45% of their starting temperature, and then to 300 K in a few ps. VASP, in r²SCAN+rVV10 without spin, then relaxed each glass's atoms and volume at 0 K. Springs kept the hot anions from pairing. So fast a quench leaves more disorder than a real glass has, and the composition may really crystallise or unmix.", "cell": "Number 3 of 6. One cell's values scatter about the glass's.", "atoms_in_the_cell": {"Al": 20, "Hf": 12, "O": 62, "Si": 4}, "structure": {"method": "A learned potential's quench, last relaxed in r²SCAN+rVV10 by our DFT code.", "cubic_cell_side_angstrom": 10.317, "positions_angstrom": {"Al": [[2.92, 8.43, 8.48], [6.9, 6.4, 6.41], [7.25, 10.22, 2.93], [9.24, 4.98, 7.76], [9.09, 8.7, 0.78], [4.92, 0.03, 1.21], [3.69, 3.03, 6.25], [0.92, 2.92, 1.67], [0.56, 3.41, 5.15], [3.04, 3.77, 3.5], [9.75, 0.21, 9.33], [0.68, 0.36, 2.32], [8.82, 3.27, 9.95], [8.74, 2.87, 2.95], [5.77, 2.79, 1.79], [1.08, 0.99, 7.2], [9.44, 0.75, 4.87], [7.19, 7.08, 2.03], [4.36, 6.27, 7.63], [1.39, 8.93, 4.48]], "Hf": [[2.71, 1.35, 9.79], [1.75, 4.19, 8.33], [3.25, 5.21, 0.69], [6.25, 4.91, 9.78], [9.29, 5.83, 4.47], [6.48, 1.34, 9.45], [5.72, 4.74, 3.92], [4.81, 7.98, 4.28], [6.49, 8.3, 9.05], [9.39, 8.25, 6.99], [6.63, 10.12, 6.1], [2.24, 6.07, 5.48]], "O": [[0.61, 4.66, 6.6], [6.95, 3.05, 0.31], [5.13, 6.68, 5.87], [0.34, 2.09, 3.14], [9.54, 3.24, 1.27], [4.7, 1.64, 0.26], [10.21, 3.71, 8.8], [2.41, 2.35, 7.51], [9.28, 3.8, 4.37], [6.72, 6.83, 0.3], [10.03, 7.26, 0.71], [6.41, 9.32, 4.2], [8.19, 4.85, 9.34], [7.17, 1.69, 6.03], [8.61, 9.79, 5.78], [6.24, 10.25, 8.04], [5.97, 2.88, 8.18], [4.58, 7.9, 8.68], [0.36, 7.68, 5.4], [3.12, 10.17, 8.02], [3.35, 9.75, 0.4], [6.21, 6.0, 8.0], [3.11, 7.1, 1.33], [9.95, 10.22, 0.89], [3.31, 4.75, 6.87], [1.56, 8.3, 9.53], [5.79, 6.7, 3.03], [2.8, 7.81, 4.48], [0.11, 9.99, 3.9], [3.68, 5.29, 4.13], [7.22, 8.16, 7.03], [8.32, 1.17, 3.52], [2.69, 7.13, 7.27], [7.8, 8.8, 1.98], [7.23, 5.57, 4.88], [5.46, 3.71, 5.78], [6.12, 9.73, 0.09], [4.2, 5.34, 9.23], [6.11, 0.98, 2.14], [10.07, 6.71, 8.38], [2.08, 10.21, 5.75], [4.37, 1.38, 6.13], [8.59, 6.36, 2.78], [4.38, 9.12, 2.48], [4.55, 3.01, 3.14], [1.78, 9.19, 2.51], [8.75, 6.31, 6.49], [8.59, 9.0, 9.36], [0.95, 5.26, 4.21], [2.58, 3.34, 9.99], [2.37, 3.09, 4.96], [2.12, 4.12, 2.07], [5.11, 4.54, 1.21], [0.88, 1.2, 9.05], [4.62, 9.24, 5.97], [1.57, 5.68, 9.83], [0.07, 1.82, 5.95], [0.07, 9.85, 7.66], [7.06, 3.56, 2.87], [8.51, 1.53, 9.36], [8.01, 3.97, 6.92], [1.78, 1.41, 1.27]], "Si": [[0.62, 7.01, 9.74], [6.72, 3.09, 6.7], [3.02, 8.67, 1.62], [3.56, 0.04, 6.42]]}}, "density": {"method": "The volume that VASP's r²SCAN+rVV10 gave after the learned potential's quench.", "known_error": "It was 4% from the measured density (root mean square) in 45 oxide glasses and dense films.", "g_per_cm3": 5.72}, "thermal_conductivity": {"method": "Calculated by the harmonic theory of Allen and Feldman, in r²SCAN+rVV10 without spin, by our plane-wave PAW DFT code. That relaxed the cell's atoms again at its volume, to 0.003 eV/Å, and found its force constants by perturbation theory, at 500 eV and Γ. They were interpolated to 4×4×4 wavevectors, with the long-ranged forces of the Born charges. A mode's diffusivity sums its couplings to the others by the heat flux, and we gave that sum's delta function a Gaussian's standard deviation of 1.4 meV, which is four spacings of the lower half of the modes. The modes have Bose–Einstein statistics, and the structure is frozen at every temperature. Anharmonicity, the long free paths of sound waves, any electrons' heat and a film's interfaces are left out.", "known_error": "It usually reads low, and it failed its check on films. For about 55 bulk oxide glasses at room temperature, it gave a median 0.8 of the measured value, and 0.65 to 1.1 for eight in ten. About a quarter of those were measured as diffusivities, which we multiplied by our own heat capacities. For 19 oxide and nitride films the median was 0.8 too, but that range was 0.5 to 1.6, and it predicted the changes between one laboratory's films no better than assuming none. In–Zn and In–Ga–Zn oxides read 0.45 to 0.75, and no oxide of Hf or Zr could be checked. Other temperatures are nearly unchecked, and the cold values can be much lower still, as Si₃N₄'s was at 100 K.", "at_300_k_w_per_m_k": 0.945, "along_x_y_and_z_at_300_k_w_per_m_k": [1.04, 0.931, 0.866], "by_temperature_w_per_m_k": {"100 K": 0.38, "150 K": 0.577, "200 K": 0.735, "250 K": 0.855, "300 K": 0.945, "400 K": 1.06, "500 K": 1.13, "600 K": 1.17}}, "dielectric_response": {"method": "Perturbation theory in r²SCAN+rVV10 by our DFT code, on a shifted 2×2×2 mesh, with the ions' part from the harmonic modes at Γ. One soft mode can dominate that part in a cell.", "known_error": "These weren't themselves checked against measurements. In 356 oxide cells both constants were a median 2% above those of a method in VASP, whose static constant erred by about 25% against measured oxides. That one was 1.6 to 1.8 times too high for five of nine films with much La or Zr, and only 0.4 to 0.6 of the four highest measured constants, those of Nb₂O₅, SrTa₂O₆, LaLuO₃ and a bismuth borate.", "electronic_dielectric_constant": 3.38, "static_dielectric_constant": 12.7, "mean_born_charges_e": {"Al": 2.97, "Hf": 4.71, "O": -2.09, "Si": 3.39}}, "run_times": ["r²SCAN+rVV10 relaxation, perturbation theory with a field and Allen–Feldman sums in our DFT code (98 atoms): 513 s on 16 vCPUs (AMD EPYC)."]}